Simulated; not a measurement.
{"formula": "La2IrZnC", "space_group": "P4/mmm", "property": "Mössbauer parameters", "of": {"nucleus": "193Ir"}, "method": {"name": "r²SCAN", "program": "dft", "known_error": "These runs use's own PAW data, which differ from the ground state's."}, "notes": ["Spin–orbit coupling is left out, which can move the gradients at and beside Ir. In our tests it moved some heavy elements' by next to nothing, and Bi's in Bi₂Se₃ by over half."], "structure": {"cell": {"a": 5.379, "c": 3.858}, "sites": [["La", "2e", 0, 0.5, 0.5], ["Ir", "1a", 0, 0, 0], ["Zn", "1c", 0.5, 0.5, 0], ["C", "1b", 0, 0, 0.5]], "relaxed_in": "r²SCAN", "starting_structure": "a calculated one from the Alexandria database"}, "values": {"sites": {"Ir": {"isomer_shift_mm_per_s": 1.57, "quadrupole_splitting_mm_per_s": -10.77, "Vzz_1e21_V_per_m2": -69.8, "asymmetry": 0, "Vzz_axis": "along c (towards a neighbouring C)"}}}, "ground_state": {"method": "r²SCAN", "program": "dft", "energy_above_hull_meV_per_atom": 55, "magnetic_order": "none"}, "notes_on_the_results": {"notes": ["The parameters are for atoms at rest. Velocities are for the γ ray of 73 keV. The splitting has the sign of eQVzz, for the ground level's tabulated quadrupole moment Q of +751 mb (Stone, IAEA, INDC(NDS)-0833, 2021).", "By Löwdin's projections in the DFT code, Ir's d orbitals hold 7.73 electrons, and dxy + dx²−y² − (dxz + dyz)/2 − dz² is +0.63, with z along the axis of Vzz. These counts move charge from anions to cations, so they compare only between sites with like neighbours, and to about 0.03 electron. A positive imbalance makes Vzz more positive, but uneven p orbitals, which aren't counted, often outweigh it.", "The isomer shift is against Ir metal, from the density at the nucleus by a straight line that is fitted to the measured shifts of 7 sites. So few sites make the known error itself unsure, and five of them are complex ions, which we calculated in salts of our own choice."]}, "run_times": {"this_property": ["r²SCAN single point with electric field gradients (5 atoms, 3,388 k-points): 81 s on 4 vCPUs (Intel Xeon).", "r²SCAN single point with electric field gradients on a coarser k-mesh as a check (5 atoms, 1,584 k-points): 23 s on 4 vCPUs (Intel Xeon).", "r²SCAN single point (5 atoms, 784 k-points): 10 s on 4 vCPUs (AMD EPYC).", "Together these used 7.6 vCPU-minutes."]}}